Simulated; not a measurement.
{"formula": "Rh2NbGe", "space_group": "I4/mmm", "property": "orbital make-up of the electronic states", "method": {"name": "r²SCAN, with Löwdin's projections of the states", "program": "our DFT code", "known_error": "In our tests on 61 crystals, our DFT code and VASP agreed within 0.05 eV on a centre and 1 point on a share nine times in ten, but another choice of orbitals often changes a share by 10 to 60% of itself, and typically moves a centre by 0.1 eV, or by 0.3 for an early metal's d and 0.7 for a metal's p."}, "notes": ["Our DFT code projects the states on free atoms' orbitals, made orthogonal by Löwdin's method, and our own script averages over energy, so counts and shares are approximate.", "A shell's centre is the mean energy of the middle 80% of its filled states, over all its element's atoms, and its marks are the means around their 10% and 90% points. Its count includes its share of the bonds, so a formally empty shell has one too.", "Energies are from the Fermi level, and states are counted down to −12 eV, or −17 for Nb 4d, Ge 4s and Ge 4p. A shell may have gaps between its marks, so its centre is a mean and needn't be a level. Weight in a distant band can pull a mark far out, and the centre too.", "Densities of states are of both spins, and are converged to about 5%, except beside narrow peaks and in dips. Those at the Fermi level are averaged over about 0.1 eV, so beside a steep edge they take in its tail.", "The rest of the states lies in shells that aren't named, such as most elements' outer s, or in no orbital, as between the atoms. Most metals' empty p shells aren't projected on, so their neighbours' counts and shares take in part of that weight."], "values": {"filled_shells": {"Rh 4d": {"electrons_per_atom": 8.3, "centre_eV": -3.17, "lower_mark_eV": -5.3, "upper_mark_eV": -1.2}, "Nb 4d": {"electrons_per_atom": 4.1, "centre_eV": -3.41, "lower_mark_eV": -6.5, "upper_mark_eV": -0.8}, "Ge 4s": {"electrons_per_atom": 1.3, "centre_eV": -10.03, "lower_mark_eV": -10.9, "upper_mark_eV": -4.9}, "Ge 4p": {"electrons_per_atom": 2.9, "centre_eV": -4.4, "lower_mark_eV": -6.3, "upper_mark_eV": -1.2}}, "states_at_the_fermi_level_per_eV_per_atom": 0.51, "mean_states_per_eV_per_atom_in_ranges_from_the_fermi_level": {"−1.5 to 0 eV": 0.57, "−0.3 to 0 eV": 0.64, "0 to 0.3 eV": 0.45, "0 to 1.5 eV": 0.75}, "shares_at_the_fermi_level_percent": {"Rh 4d": 51, "Nb 4d": 35, "Ge 4p": 10, "Ge 4s": 1, "the rest": 4}, "states_at_the_fermi_level_per_eV_per_atom_of_its_element": {"Rh 4d": 0.52, "Nb 4d": 0.72, "Ge 4s": 0.015, "Ge 4p": 0.2}}, "structure": {"cell": {"a": 3.909, "c": 7.715}, "sites": [["Rh", "4d", 0, 0.5, 0.25], ["Nb", "2a", 0, 0, 0], ["Ge", "2b", 0, 0, 0.5]], "relaxed_in": "r²SCAN", "starting_structure": "a calculated one from the Alexandria database"}, "ground_state": {"method": "r²SCAN", "program": "our DFT code", "energy_above_hull_meV_per_atom": 67, "magnetic_order": "none"}, "notes_on_the_results": {"notes": ["Within 1.5 eV of the Fermi level the density of states, per eV and atom and averaged over about 0.1 eV, is highest (1.12) at +0.75 eV. Within 1.5 eV of the Fermi level it is lowest (0.27) at −0.50 eV."]}, "run_times": {"this_property": ["Our DFT code, r²SCAN single point with density of states (4 atoms, 10×10×10 k-mesh, 19×19×19 k-mesh for the density of states): 33 s on 4 vCPUs (Intel Xeon)."]}}